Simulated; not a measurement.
{"formula": "CaMnB2O5", "space_group": "P2_1/c", "property": "refractive index and optical absorption", "method": {"name": "r²SCAN+U by independent particles, moved to HSE06's gap, without excitons, local fields, phonons or spin–orbit coupling", "program": "dft", "known_error": "We have no test on magnets, and in our tests on 54 other crystals with direct gaps over 1.2 eV, it missed the refractive index measured below the gap by 3% on average."}, "notes": ["In a magnet one shift for all transitions is crude, and those within an ion's own shell, which colour many such crystals, are missing.", "The onsets share the error of HSE06's gap. We have no test on such salts of divalent manganese, and in our tests on ten ionic halides without moments, to which it gave 4 to 6 eV, HSE06 was 1.1 to 2.6 eV narrower than the measured band gap.", "The remaining notes are on the crystal's structure and ground state.", "In our tests on oxides of divalent Mn or Ni, the gap in r²SCAN with a U was mostly too narrow, by up to 1.8 eV.", "r²SCAN+U can choose the wrong magnetic order, or give one to a crystal that really has none."], "values": {"refractive_index_at_long_wavelengths": 1.72, "electronic_permittivity": 2.95, "refractive_index_at_589_nm": 1.74, "refractive_index_at_589_nm_by_polarisation": {"along b": 1.72, "at 33° from c": 1.74, "at 45° from a": 1.75}, "birefringence_at_long_wavelengths": 0.03, "birefringence_at_589_nm": 0.03, "abbe_number": 55, "onset_of_direct_absorption_at_1_per_μm_eV": 5.63, "onset_above_band_gap_eV": 0.71, "onset_of_direct_absorption_at_10_per_μm_eV": 6.6, "direct_absorption_at_589_nm_per_μm": 0, "efficiency_of_an_ideal_solar_cell_0.5_μm_thick_by_direct_absorption_percent": 0.0}, "structure": {"cell": {"a": 12.429, "b": 11.401, "c": 5.655, "beta": 102.37}, "sites": [["Ca", "4e", 0.0881, 0.1274, 0.1491], ["Ca", "4e", 0.4066, 0.6178, 0.3753], ["Mn", "4e", 0.2372, 0.6284, 0.7493], ["Mn", "4e", 0.2648, 0.129, 0.7538], ["B", "4e", 0.0104, 0.6193, 0.8506], ["B", "4e", 0.1715, 0.6234, 0.1995], ["B", "4e", 0.3296, 0.1145, 0.2907], ["B", "4e", 0.4918, 0.1254, 0.6285], ["O", "4e", 0.0565, 0.6264, 0.1024], ["O", "4e", 0.0658, 0.5752, 0.6889], ["O", "4e", 0.092, 0.1658, 0.724], ["O", "4e", 0.2138, 0.6952, 0.3879], ["O", "4e", 0.2391, 0.5522, 0.1032], ["O", "4e", 0.2677, 0.19, 0.3935], ["O", "4e", 0.2802, 0.0434, 0.1049], ["O", "4e", 0.408, 0.6774, 0.8095], ["O", "4e", 0.438, 0.0874, 0.7997], ["O", "4e", 0.4445, 0.1117, 0.3778]], "relaxed_in": "r²SCAN+U (U = 1.7 eV on Mn)", "starting_structure": "a calculated one from the Materials Project"}, "ground_state": {"method": "r²SCAN+U", "program": "dft", "energy_above_hull_meV_per_atom": 0, "magnetic_order": "antiferromagnetic"}, "notes_on_the_results": {"notes": ["Every transition is moved up by 0.97 eV, which makes the least direct gap 4.94 eV, as in HSE06. That is also its band gap, to within 0.02 eV.", "The transition across r²SCAN+U's least direct gap, at Γ, is forbidden or nearly so: its Kane energy 2|p|²/m is under 0.01 eV. The first transition at that point whose mean Kane energy is 1 eV or more lies 2.36 eV higher.", "Direct absorption that is under 1 per μm, but can still matter in a thick piece, begins at the least direct gap of 4.94 eV.", "Some polarisation reaches 1 per μm at 5.60 eV, and at 5.77 eV all of them do, a spread of 0.17 eV. The first polarisation lies at 30° from c and the last along b, 90° apart.", "Up to 12 eV, the mean ε₂, smoothed, has a peak of 3.7 at 10.2 eV."]}, "run_times": {"this_property": ["HSE06 single point with band energies (72 atoms, 8 k-points, bands at 4 k-points, spin-polarised): 76 s on 32 vCPUs (AMD EPYC).", "r²SCAN+U single point with independent-particle optics (72 atoms, 48 k-points, 263 empty bands, spin-polarised): 50 min on 32 vCPUs (AMD EPYC).", "r²SCAN+U single point with independent-particle optics (72 atoms, 48 k-points, 1 k-point for the optics, 192 empty bands, spin-polarised): 5.3 min on 16 vCPUs (AMD EPYC).", "Together these used 29 vCPU-hours."]}}